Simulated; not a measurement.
{"formula": "Y2Au2Al", "space_group": "P4/mbm", "property": "electric field gradients and quadrupole couplings", "method": {"name": "r²SCAN", "program": "dft", "known_error": "These runs use's own PAW data, which differ from the ground state's."}, "notes": ["The gradients are for atoms at rest. Vzz is the tensor's principal value of largest size. A coupling is the size of eQVzz/h, for the isotope's tabulated quadrupole moment Q (Stone, IAEA, INDC(NDS)-0833, 2021).", "Spin–orbit coupling is left out, which can move the gradients at and beside Au. In our tests it moved some heavy elements' by next to nothing, and Bi's in Bi₂Se₃ by over half."], "caution": "Some of these results are doubtful; see the notes after them.", "values": {"sites": {"Y": {"Vzz_1e21_V_per_m2": 4.27, "asymmetry": 0.48}, "Au": {"Vzz_1e21_V_per_m2": 19.4, "asymmetry": 0.09, "Vzz_axis": "along c", "isotope": "197Au", "quadrupole_coupling_size_MHz": 256, "highest_NQR_line_MHz": 128}, "Al": {"Vzz_1e21_V_per_m2": 1.28, "asymmetry": 0.0, "isotope": "27Al", "quadrupole_coupling_size_MHz": 4.53, "highest_NQR_line_MHz": 1.36}}}, "structure": {"cell": {"a": 7.609, "c": 3.897}, "sites": [["Y", "4g", 0.1707, 0.6707, 0], ["Au", "4h", 0.3669, 0.8669, 0.5], ["Al", "2b", 0, 0, 0.5]], "relaxed_in": "r²SCAN", "starting_structure": "a calculated one from the Alexandria database"}, "ground_state": {"method": "r²SCAN", "program": "dft", "energy_above_hull_meV_per_atom": 100, "magnetic_order": "none"}, "notes_on_the_results": {"notes": ["By Löwdin's projections in the DFT code, Au's d orbitals hold 9.57 electrons, and dxy + dx²−y² − (dxz + dyz)/2 − dz² is +0.01, with z along the axis of Vzz. These counts move charge from anions to cations, so they compare only between sites with like neighbours, and to about 0.03 electron. A positive imbalance makes Vzz more positive, but uneven p orbitals, which aren't counted, often outweigh it.", "The gradient at Au is less sure than the known error says. Those of linear gold(I) were 11 to 38% too small, and those of square-planar gold(III) up to 1.9 mm/s off, most of all where the measured one is near zero.", "At Y and Al, a coarser mesh of k-points may change the gradient by up to a quarter, or by 0.04 × 10²¹ V/m² where it is small."]}, "run_times": {"this_property": ["r²SCAN single point with electric field gradients (10 atoms, 1,782 k-points): 1.7 min on 4 vCPUs (Intel Xeon).", "r²SCAN single point with electric field gradients on a coarser k-mesh as a check (10 atoms, 792 k-points): 23 s on 4 vCPUs (Intel Xeon).", "r²SCAN single point (10 atoms, 400 k-points): 45 s on 4 vCPUs (Intel Xeon).", "Together these used 11 vCPU-minutes."]}}